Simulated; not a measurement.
{"formula": "YNbPt2Sn2", "space_group": "Pmn2_1", "property": "refractive index and optical absorption", "method": {"name": "r²SCAN by independent particles, moved to HSE06's gap, without excitons, local fields, phonons or spin–orbit coupling", "program": "dft", "known_error": "In our tests on 54 crystals with direct gaps over 1.2 eV, it missed the refractive index measured below the gap by 3% on average, while Abbe numbers were about a quarter too high, and absorption near the edge was often only half the measured."}, "notes": ["If p, d or f levels of Pt form a band edge, spin–orbit coupling mixes them, which can brighten a weak or forbidden transition, though not one that parity forbids, and can shrink the spread between polarisations.", "The onsets share the error of HSE06's gap. In our tests on nine compounds of Pd, Pt or Ir without moments, none an oxide, fluoride or chloride, HSE06 missed the measured gap by 0.3 eV on average, either way.", "The remaining notes are on the crystal's structure and ground state.", "In an intermetallic compound, boride, carbide or silicide of a transition metal, the gap in r²SCAN can be too wide as well as too narrow."], "caution": "Some of these results are doubtful; see the notes after them.", "structure": {"cell": {"a": 4.521, "b": 9.077, "c": 6.426}, "sites": [["Y", "2a", 0, 0.1232, 0], ["Nb", "2a", 0, 0.6225, 0.0083], ["Pt", "2a", 0, 0.3892, 0.2689], ["Pt", "2a", 0, 0.8545, 0.2358], ["Sn", "2a", 0, 0.1292, 0.4931], ["Sn", "2a", 0, 0.6243, 0.5191]], "relaxed_in": "r²SCAN", "starting_structure": "a calculated one from the Open Quantum Materials Database"}, "values": {"refractive_index_at_long_wavelengths": 4.16, "electronic_permittivity": 17.3, "refractive_index_at_589_nm": 5.55, "refractive_index_at_589_nm_by_polarisation": {"along a": 5.78, "along b": 5.37, "along c": 5.51}, "birefringence_at_long_wavelengths": 0.014, "birefringence_at_589_nm": 0.409, "abbe_number": null, "onset_of_direct_absorption_at_1_per_μm_eV": 1.57, "onset_above_band_gap_eV": 0.6, "onset_of_direct_absorption_at_10_per_μm_eV": 1.77, "direct_absorption_at_589_nm_per_μm": 43, "efficiency_of_an_ideal_solar_cell_0.5_μm_thick_by_direct_absorption_percent": 17.3}, "ground_state": {"method": "r²SCAN", "program": "dft", "energy_above_hull_meV_per_atom": 0, "magnetic_order": "none"}, "notes_on_the_results": {"notes": ["Every transition is moved up by 0.20 eV, which makes the least direct gap 1.25 eV, as in HSE06. The band gap in HSE06 is 0.97 eV, and without phonons nothing is absorbed between the two.", "The transition across r²SCAN's least direct gap, at Γ, is forbidden or nearly so: its Kane energy 2|p|²/m is under 0.01 eV. The first transition at that point whose mean Kane energy is 1 eV or more lies 0.76 eV higher.", "Direct absorption that is under 1 per μm, but can still matter in a thick piece, begins at the least direct gap of 1.25 eV.", "Some polarisation reaches 1 per μm at 1.53 eV, and at 1.66 eV all of them do, a spread of 0.13 eV. By axis, it is first reached at 1.53 eV along a, 1.66 eV along b and 1.57 eV along c.", "Up to 8 eV, the mean ε₂, smoothed, has peaks of 26 at 2.6 eV and 13 at 5.3 eV.", "Light of 589 nm lies above the direct gap, so the index there is the real part of a complex one, which we haven't tested and which can change fast with the wavelength. The mean index doesn't rise from 656 nm to 486, where it is 5.94 and 4.66, so it has no Abbe number.", "Sunlight (AM1.5G) offers 49.8 mA/cm² above the band gap of 0.97 eV, of which a film 500 nm thick on a mirror, with no reflection at its front, absorbs 28.1 by direct transitions. With only the radiative loss of a perfect absorber with that gap, a film's efficiency would be 17.3%.", "Spin–orbit coupling, which is left out, narrows the least direct gap by 0.09 eV, and may move the onsets by as much."]}, "run_times": {"this_property": ["HSE06 single point with band energies (12 atoms, 72 k-points, bands at 3 k-points): 56 s on 16 vCPUs (AMD EPYC).", "r²SCAN single point with independent-particle optics, 2 runs (12 atoms, 120 k-points): 54 s (1 k-point for the optics, 58 empty bands) and 12 min (90 empty bands) on 4 vCPUs (AMD EPYC).", "Together these used 65 vCPU-minutes."]}}